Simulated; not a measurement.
{"formula": "Hf3Co2IrGa3", "space_group": "P-62m", "property": "Bader charges", "method": {"name": "r²SCAN, with Bader's analysis of the density", "program": "our DFT code", "known_error": "In our tests on over 100 crystals, our DFT code's and VASP's mean charges of an element differed by 0.01 e in the median, and by about 0.3 e at most, in perchlorates, where our DFT code's match a calculation with all the electrons."}, "notes": ["A Bader charge is not an oxidation state: in a salt it's usually smaller, and in an alloy it also counts how the atoms share the space.", "Our own script averages the atoms' charges, and gives any maximum of the density on a bond between two like atoms of a non-metal or metalloid to those atoms.", "Electrons between the atoms, as in an electride, count as an atom's unless the density has a maximum there.", "The values leave out spin–orbit coupling.", "The remaining notes are on the crystal's structure and ground state.", "r²SCAN puts the magnetic metals Cr, Fe and Co too low in energy beside many of their compounds, so one that has been made can seem unstable, most of all where that element is among its competing phases.", "r²SCAN can give a metal moments that are too large, or that the real one lacks, and can choose the wrong order."], "values": {"mean_charges_e": {"Hf": 1.57, "Co": -1.28, "Ir": -1.55, "Ga": -0.2}, "mean_basin_volumes_Å3": {"Hf": 13.7, "Co": 17.0, "Ir": 21.2, "Ga": 15.0}}, "structure": {"cell": {"a": 7.07, "c": 3.265}, "sites": [["Hf", "3f", 0.3966, 0, 0], ["Co", "2d", "1/3", "2/3", 0.5], ["Ir", "1a", 0, 0, 0], ["Ga", "3g", 0.7187, 0, 0.5]], "relaxed_in": "r²SCAN", "starting_structure": "a calculated one from the Open Quantum Materials Database"}, "ground_state": {"method": "r²SCAN", "program": "our DFT code", "energy_above_hull_meV_per_atom": 36, "magnetic_order": "ferrimagnetic"}, "run_times": {"this_property": ["Our DFT code, r²SCAN single point with Bader charges (9 atoms, 735 k-points, spin-polarised): 59 s on 16 vCPUs (AMD EPYC)."]}}